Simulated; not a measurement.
{"formula": "KCo2PdCl8", "space_group": "P-1", "property": "refractive index and optical absorption", "method": {"name": "r²SCAN+U+rVV10 by independent particles, moved to HSE06's gap, without excitons, local fields, phonons or spin–orbit coupling", "program": "dft", "known_error": "We have no test on magnets, and in our tests on 54 other crystals with direct gaps over 1.2 eV, it missed the refractive index measured below the gap by 3% on average."}, "notes": ["HSE06 can hold up moments and open a false gap in a compound that is really a metal, as many with one d electron or a mixed valence are.", "The onsets share the error of HSE06's gap. In our tests on 44 magnetic insulators of 3d metals, HSE06 missed the measured gap, mostly an edge of absorption, by 0.7 eV on average, and was usually too wide.", "Coordinates of k are in the reciprocal axes of the conventional cell.", "The remaining notes are on the crystal's structure and ground state.", "r²SCAN+U+rVV10 can choose the wrong magnetic order, or give one to a crystal that really has none."], "caution": "Some of these results are doubtful; see the notes after them.", "structure": {"cell": {"a": 6.041, "b": 6.073, "c": 9.402, "alpha": 72.18, "beta": 74.41, "gamma": 61.88}, "sites": [["K", "1a", 0, 0, 0], ["Co", "2i", 0.2455, 0.2299, 0.2692], ["Pd", "1h", 0.5, 0.5, 0.5], ["Cl", "2i", 0.1342, 0.7883, 0.6669], ["Cl", "2i", 0.2204, 0.5705, 0.3414], ["Cl", "2i", 0.3293, 0.3178, 0.0209], ["Cl", "2i", 0.4221, 0.1512, 0.6526]], "relaxed_in": "r²SCAN+U+rVV10 (U = 2.3 eV on Co)", "starting_structure": "a calculated one from the Alexandria database"}, "values": {"refractive_index_at_long_wavelengths": 2.15, "electronic_permittivity": 4.61, "refractive_index_at_589_nm": 2.38, "refractive_index_at_589_nm_by_polarisation": {"at 50° from b": 2.24, "at 34° from c": 2.5, "at 37° from a": 2.47}, "birefringence_at_long_wavelengths": 0.135, "birefringence_at_589_nm": 0.267, "abbe_number": null, "onset_of_direct_absorption_at_1_per_μm_eV": 1.46, "onset_above_band_gap_eV": 0.18, "onset_of_direct_absorption_at_10_per_μm_eV": 2.07, "direct_absorption_at_589_nm_per_μm": 12, "efficiency_of_an_ideal_solar_cell_0.5_μm_thick_by_direct_absorption_percent": 25.5}, "ground_state": {"method": "r²SCAN+U+rVV10", "program": "dft", "energy_above_hull_meV_per_atom": 103, "magnetic_order": "ferrimagnetic", "kind_of_order_is_decided_in_this_method": false}, "notes_on_the_results": {"notes": ["Every transition is moved up by 0.88 eV, which makes the least direct gap 1.45 eV, as in HSE06. The band gap in HSE06 is 1.28 eV, and without phonons nothing is absorbed between the two.", "The transition across r²SCAN+U+rVV10's least direct gap, at a point near k = (0.35, 0.44, 0.51), is forbidden or nearly so: its Kane energy 2|p|²/m is under 0.01 eV. No transition at that point up to 3.0 eV higher has a mean Kane energy of 1 eV.", "Some polarisation reaches 1 per μm at 1.45 eV, and at 2.14 eV all of them do, a spread of 0.69 eV. The first polarisation lies at 12° from c and the last at 46° from a, 78° apart. In between, the strongest absorption falls back to 0.93 per μm, at 1.74 eV.", "Up to 8 eV, the mean ε₂, smoothed by 0.1 eV, has peaks of 2.7 at 2.6 eV, 3.1 at 3.5 eV, 1.9 at 5.5 eV and 1.7 at 6.0 eV.", "Light of 589 nm lies above the direct gap, so the index there is the real part of a complex one, which we haven't tested and which can change fast with the wavelength. The mean index doesn't rise from 656 nm to 486, where it is 2.57 and 2.27, so it has no Abbe number.", "Sunlight (AM1.5G) offers 36.4 mA/cm² above the band gap of 1.28 eV, of which a film 500 nm thick on a mirror, with no reflection at its front, absorbs 28.4 by direct transitions. With only the radiative loss of a perfect absorber with that gap, a film's efficiency would be 25.5%. That is as uncertain as the absorption near the edge.", "The shift exceeds the gap that it corrects, so the strength of the absorption near the edge is uncertain. Where that absorption is strong, the index is uncertain too, even at long wavelengths. In a magnet one shift for all transitions is crude, and those within an ion's own shell, which colour many such crystals, are missing.", "The remaining notes are on the crystal's structure and ground state.", "The crystal's relaxation began in space group R-3 with 12 atoms in the primitive cell, and didn't keep that symmetry.", "The magnetic order is undecided, since an order that lay near or below parallel spins in rougher runs has no final run on this structure.", "The crystal has moments on Pd, which has no U, and in our tests on such compounds the gap in r²SCAN+U+rVV10 was typically a third of HSE06's."]}, "run_times": {"this_property": ["HSE06 single point with band energies (12 atoms, 32 k-points, bands at 2 k-points, spin-polarised): 94 s on 16 vCPUs (Intel Xeon).", "r²SCAN+U+rVV10 single point with independent-particle optics (12 atoms, 144 k-points, 72-point k-mesh for the optics, 129 bands, k·p interpolation between the k-points, spin-polarised): 2.2 min on 16 vCPUs (Intel Xeon).", "r²SCAN+U+rVV10 single point with independent-particle optics (12 atoms, 144 k-points, 1 k-point for the optics, 34 empty bands, spin-polarised): 4.5 min on 16 vCPUs (Intel Xeon).", "Together these used 2.2 vCPU-hours."]}}